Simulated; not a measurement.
{"series": "the passivants of one O vacancy (at O44, a vacancy of O) in a stack of amorphous HfO₂ on amorphous SiO₂, by the passivant", "what_changes": "the passivant", "about": "These values are gathered from the members' own records, and the series may have further members that aren't given here. A pair of members is compared in the methods that have both. The methods disagree on it if two put it in opposite orders, each by more than any stated margin, and it's otherwise too close to tell if one is within that margin. Signs are counted likewise. A percentage is null where the mean size is within the margin. Agreement between methods doesn't show that they're right.", "quantities": [{"quantity": "the binding energy against the free atoms or radicals, in eV, with the Fermi level at mid-gap in amorphous HfO₂", "methods_and_checks": ["Plane-wave PAW DFT, with waves that fade out about a cutoff of 510 eV and end at 561, the one k-point (¼, ¼, ¼) and 0.01 eV of Gaussian smearing. The meta-GGA r²SCAN and the screened hybrid HSE06 each relaxed all the atoms, at a fixed lattice. The learned potential PET-MAD proposed the forms. Each defect is in its lowest held charge, and a group such as OH is whole unless a note says otherwise. A layer's band edges are calculated apart, in the same functional on a k-mesh, and lined up by the potential at its inner atoms. They are the bulk material's, and lack a thin layer's confinement, though a monolayer's are those of the lone sheet. A crystal's have r²SCAN's shift from spin–orbit coupling, which nothing else has, and a glass's lie in the tails of its bands. Against 10 measured activation energies of H₂'s reaction with dangling bonds and of the H's loss, with zero-point terms, HSE06 was 0.35 eV off on average (16% of their size). That missed our marks, but beat predicting no change between like cases. The others' mean misses were: HISS 0.36 eV (17%), r²SCAN 0.39 eV (18%). At the Si and Ge of a channel, its barriers counted from H₂ in the gas were on average 0.33 eV too low (21%), and its energies to free an H atom 0.48 eV too high (18%). Some of the measured barriers count from H₂ dissolved in the oxide, which could move that first error by 0.1 eV (6%) either way. Those are all in Si, SiGe, SiC or SiO₂, and no other material's, passivant's or step's energy was checked. r²SCAN's anharmonic X–H stretches were on average 2.6% from 12 measured ones, some of them on free surfaces. That failed our check, as it did no better between like cases than predicting no change. Against 10 measured levels of dangling bonds at Si and SiC under SiO₂, HSE06 was 0.58 eV off on average (28% of the gap). That failed our check, as it did no better between like cases than predicting no change. On Si its +1/0 levels were on average 0.31 eV too low (28%), and its 0/−1 levels 0.13 eV too high (12%). On SiC those of a C adatom over a second-layer C, which may not be the measured centre, were 2.01 eV too high (62%). Against 46 measured levels of main-group defects in bulk crystals, placed in the middle of such stacks' channels, HSE06 gave a value for 43, and was 0.13 eV off on average (7% of the gap). That missed our marks, but beat predicting no change between like cases. Against 24 measured levels of transition metals placed likewise, HSE06 was 0.18 eV off on average (13% of the gap). That passed our check. Against 9 measured levels in insulators, which are less surely assigned, HSE06 gave a value for 7, and was 0.54 eV off on average (8% of the insulator's calculated gap), mostly too low. That missed our marks, but beat predicting no change between like cases. Against 36 measured valence offsets at insulators, HSE06 was 0.73 eV off on average (36% of their size), mostly too low. That missed our marks, but beat predicting no change between like cases. HSE06's isotropic hyperfine couplings were a median of 22% from 9 measured ones. That missed our marks, but beat predicting no change between like cases. For amorphous HfO₂ on amorphous SiO₂, the HSE06 barrier for holes from amorphous HfO₂ into amorphous SiO₂, as a mean over its interfaces, is 0.37 eV (36%) under the median of 2 laboratories' measurements."], "members": [{"member": "2 F", "note": "At mid-gap HSE06 has the charge +2 when bare, and 0 with the passivant. ", "HSE06": 9.7, "HISS": 9.71, "r²SCAN": 10.79}, {"member": "2 H", "note": "At mid-gap HSE06 has the charge +2 when bare, and +2 with the passivant. In HSE06's charge +4 the passivant has left the vacancy's neighbours, and bonds only to O114 and O177. That charge's energies and levels are those of the open vacancy with the passivant beside it. With the passivant: In HSE06 these atoms have left their sites in the clean stack, by up to 1.9 Å: in charge +4, O78 and O207; in charge 0, O207. The energies and levels of such a charge include that rearrangement. With the passivant: In HSE06 the far atoms' potential fits the model of charge +4 poorly, so its correction is less sure.", "HSE06": 5.12, "HISS": 5.24, "r²SCAN": 5.26}, {"member": "F", "note": "At mid-gap HSE06 has the charge +2 when bare, and +1 with the passivant. ", "HSE06": 5.62, "HISS": 5.67, "r²SCAN": 6.15}, {"member": "H", "note": "At mid-gap HSE06 has the charge +2 when bare, and +1 with the passivant. In HSE06's charge +3 the passivant has left the vacancy's neighbours, and bonds only to O210. That charge's energies and levels are those of the open vacancy with the passivant beside it. In HSE06's charge −1 the passivated vacancy has moved or spread, by the test that the bare one has. Such a charge's energies and levels include that rearrangement. With the passivant: In HSE06 these atoms have left their sites in the clean stack, by up to 1.9 Å: in charge −1, O162, O206 and O207. The energies and levels of such a charge include that rearrangement.", "HSE06": 2.9, "HISS": 2.83, "r²SCAN": 3.22}, {"member": "N", "note": "At mid-gap HSE06 has the charge +2 when bare, and −1 with the passivant. ", "HSE06": 5.3, "HISS": 4.67, "r²SCAN": 6.07}], "agreement": {"margin": 0.05, "all methods": {"on_each_member's_sign": {"agree": 5, "disagree": 0}, "on_each_pair's_order": {"agree": 9, "disagree": 1}}, "HISS against HSE06": {"on_each_member's_sign": {"agree": 5, "disagree": 0}, "on_each_pair's_order": {"agree": 9, "disagree": 1}, "mean_difference": -0.104, "mean_absolute_difference_as_percent_of_the_mean_size": 3.1, "mean_absolute_difference_in_changes_between_members_as_percent_of_their_mean_size": 11.5}, "r²SCAN against HSE06": {"on_each_member's_sign": {"agree": 5, "disagree": 0}, "on_each_pair's_order": {"agree": 10, "disagree": 0}, "mean_difference": 0.57, "mean_absolute_difference_as_percent_of_the_mean_size": 10.0, "mean_absolute_difference_in_changes_between_members_as_percent_of_their_mean_size": 16.7}}}, {"quantity": "the energy that passivation takes up, in eV, with atoms exchanged with their elements and the Fermi level at mid-gap in amorphous HfO₂", "methods_and_checks": ["Plane-wave PAW DFT, with waves that fade out about a cutoff of 510 eV and end at 561, the one k-point (¼, ¼, ¼) and 0.01 eV of Gaussian smearing. The meta-GGA r²SCAN and the screened hybrid HSE06 each relaxed all the atoms, at a fixed lattice. The learned potential PET-MAD proposed the forms. Each defect is in its lowest held charge, and a group such as OH is whole unless a note says otherwise. A layer's band edges are calculated apart, in the same functional on a k-mesh, and lined up by the potential at its inner atoms. They are the bulk material's, and lack a thin layer's confinement, though a monolayer's are those of the lone sheet. A crystal's have r²SCAN's shift from spin–orbit coupling, which nothing else has, and a glass's lie in the tails of its bands. Against 10 measured activation energies of H₂'s reaction with dangling bonds and of the H's loss, with zero-point terms, HSE06 was 0.35 eV off on average (16% of their size). That missed our marks, but beat predicting no change between like cases. The others' mean misses were: HISS 0.36 eV (17%), r²SCAN 0.39 eV (18%). At the Si and Ge of a channel, its barriers counted from H₂ in the gas were on average 0.33 eV too low (21%), and its energies to free an H atom 0.48 eV too high (18%). Some of the measured barriers count from H₂ dissolved in the oxide, which could move that first error by 0.1 eV (6%) either way. Those are all in Si, SiGe, SiC or SiO₂, and no other material's, passivant's or step's energy was checked. r²SCAN's anharmonic X–H stretches were on average 2.6% from 12 measured ones, some of them on free surfaces. That failed our check, as it did no better between like cases than predicting no change. Against 10 measured levels of dangling bonds at Si and SiC under SiO₂, HSE06 was 0.58 eV off on average (28% of the gap). That failed our check, as it did no better between like cases than predicting no change. On Si its +1/0 levels were on average 0.31 eV too low (28%), and its 0/−1 levels 0.13 eV too high (12%). On SiC those of a C adatom over a second-layer C, which may not be the measured centre, were 2.01 eV too high (62%). Against 46 measured levels of main-group defects in bulk crystals, placed in the middle of such stacks' channels, HSE06 gave a value for 43, and was 0.13 eV off on average (7% of the gap). That missed our marks, but beat predicting no change between like cases. Against 24 measured levels of transition metals placed likewise, HSE06 was 0.18 eV off on average (13% of the gap). That passed our check. Against 9 measured levels in insulators, which are less surely assigned, HSE06 gave a value for 7, and was 0.54 eV off on average (8% of the insulator's calculated gap), mostly too low. That missed our marks, but beat predicting no change between like cases. Against 36 measured valence offsets at insulators, HSE06 was 0.73 eV off on average (36% of their size), mostly too low. That missed our marks, but beat predicting no change between like cases. HSE06's isotropic hyperfine couplings were a median of 22% from 9 measured ones. That missed our marks, but beat predicting no change between like cases. For amorphous HfO₂ on amorphous SiO₂, the HSE06 barrier for holes from amorphous HfO₂ into amorphous SiO₂, as a mean over its interfaces, is 0.37 eV (36%) under the median of 2 laboratories' measurements."], "members": [{"member": "2 F", "note": "At mid-gap HSE06 has the charge +2 when bare, and 0 with the passivant. ", "HSE06": -8.15, "HISS": -8.41, "r²SCAN": -9.08}, {"member": "2 H", "note": "At mid-gap HSE06 has the charge +2 when bare, and +2 with the passivant. In HSE06's charge +4 the passivant has left the vacancy's neighbours, and bonds only to O114 and O177. That charge's energies and levels are those of the open vacancy with the passivant beside it. With the passivant: In HSE06 these atoms have left their sites in the clean stack, by up to 1.9 Å: in charge +4, O78 and O207; in charge 0, O207. The energies and levels of such a charge include that rearrangement. With the passivant: In HSE06 the far atoms' potential fits the model of charge +4 poorly, so its correction is less sure.", "HSE06": -0.59, "HISS": -0.72, "r²SCAN": -0.59}, {"member": "F", "note": "At mid-gap HSE06 has the charge +2 when bare, and +1 with the passivant. ", "HSE06": -4.85, "HISS": -5.03, "r²SCAN": -5.29}, {"member": "H", "note": "At mid-gap HSE06 has the charge +2 when bare, and +1 with the passivant. In HSE06's charge +3 the passivant has left the vacancy's neighbours, and bonds only to O210. That charge's energies and levels are those of the open vacancy with the passivant beside it. In HSE06's charge −1 the passivated vacancy has moved or spread, by the test that the bare one has. Such a charge's energies and levels include that rearrangement. With the passivant: In HSE06 these atoms have left their sites in the clean stack, by up to 1.9 Å: in charge −1, O162, O206 and O207. The energies and levels of such a charge include that rearrangement.", "HSE06": -0.64, "HISS": -0.56, "r²SCAN": -0.89}, {"member": "N", "note": "At mid-gap HSE06 has the charge +2 when bare, and −1 with the passivant. ", "HSE06": -0.39, "HISS": 0.02, "r²SCAN": -1.28}], "agreement": {"margin": 0.05, "all methods": {"on_each_member's_sign": {"agree": 4, "disagree": 0, "too_close_to_tell": 1}, "on_each_pair's_order": {"agree": 7, "disagree": 3}}, "HISS against HSE06": {"on_each_member's_sign": {"agree": 4, "disagree": 0, "too_close_to_tell": 1}, "on_each_pair's_order": {"agree": 9, "disagree": 0, "too_close_to_tell": 1}, "mean_difference": -0.016, "mean_absolute_difference_as_percent_of_the_mean_size": 7.3, "mean_absolute_difference_in_changes_between_members_as_percent_of_their_mean_size": 8.1}, "r²SCAN against HSE06": {"on_each_member's_sign": {"agree": 5, "disagree": 0}, "on_each_pair's_order": {"agree": 7, "disagree": 2, "too_close_to_tell": 1}, "mean_difference": -0.502, "mean_absolute_difference_as_percent_of_the_mean_size": 17.2, "mean_absolute_difference_in_changes_between_members_as_percent_of_their_mean_size": 12.6}}}, {"quantity": "the level +1/0 with the passivant, in eV over the valence edge of amorphous HfO₂"}, {"quantity": "the level +1/−1 with the passivant, in eV over the valence edge of amorphous HfO₂"}, {"quantity": "the level 0/−1 with the passivant, in eV over the valence edge of amorphous HfO₂"}]}